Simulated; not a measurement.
{"formula": "Sr7Zr(BO3)6", "space_group": "R-3", "property": "point defect", "of": {"defect": "La on Sr's site", "site": ["Sr", "3a", 0, 0, 0]}, "method": {"name": "HSE06 supercell at one k-point, with the atoms held where r²SCAN left them after a search in PBEsol, and corrected for its size", "program": "VASP 6.6.1, with our DFT code for the band gap and the permittivities, and pydefect 0.10.1 for the correction"}, "notes": ["Where La has a partly filled d or f shell, its levels are less sure, since its structures and spins come from semilocal functionals, and a hybrid too can misplace such a shell.", "Only the nearest neighbours are listed, so longer bonds may be left out.", "The remaining notes are on the crystal's structure and ground state.", "The gap in r²SCAN is typically 20 to 30% too narrow, by our tests."], "caution": "Some of these results are doubtful; see the notes after them.", "structure": {"cell": {"a": 12.511, "c": 9.448}, "sites": [["Sr", "3a", 0, 0, 0], ["Sr", "18f", 0.0415, 0.4618, 0.3177], ["Zr", "3b", 0, 0, 0.5], ["B", "18f", 0.055, 0.1997, 0.2426], ["O", "18f", 0.0093, 0.7441, 0.7973], ["O", "18f", 0.0423, 0.1575, 0.3837], ["O", "18f", 0.0501, 0.8678, 0.1564]], "relaxed_in": "r²SCAN", "starting_structure": "a calculated one from the Materials Cloud three-dimensional crystals database, as copied in the data set Massive Atomic Diversity"}, "values": {"host_band_gap_eV": 5.86, "stable_charges": [1, 0, -1], "further_charges_may_be_stable": true, "transition_levels": [{"charges": "+1/0", "above_valence_band_eV": 5.05, "below_conduction_band_eV": 0.82}, {"charges": "0/-1", "above_valence_band_eV": 5.29, "below_conduction_band_eV": 0.58}]}, "ground_state": {"method": "r²SCAN", "program": "our DFT code", "energy_above_hull_meV_per_atom": 0, "magnetic_order": "none"}, "notes_on_the_results": {"notes": ["Charges from +1 to −1 were calculated, in a supercell of 64 atoms whose images lie 9.6 Å apart. There, at one mean-value k-point, away from Γ, VASP relaxed ten defect structures with PBEsol, and then, with r²SCAN, the best at each charge that the defect held. A relaxation stops, often at its first step in the second functional, once it is predicted to gain under 4 meV more in the first or 8 meV in the second, and that gain is counted. One that runs out of steps may have up to 50 meV left. The size correction (after Kumagai and Oba) uses a static permittivity of 10.5 to 11.0 by axis. Of two sites it is on the one that is lowest at a charge of +1, by 0.04 eV in PBEsol. Its other charges were started only there, and on another site its levels may differ.", "VASP then ran HSE06 on three of the defect's structures and on the perfect cell, with the atoms held. Those are the states that were stable in r²SCAN or might become so, with any other spin that lay lowest in PBEsol but that neither of the two could hold, and the hybrid hasn't tested any other charge. The valence-band top is the perfect cell's highest level, moved by r²SCAN's step from its k-point to the true top, and the gap of 5.9 eV is HSE06's by our DFT code.", "As the Fermi level rises through the gap, the defect's charge goes from +1 to 0, then −1. (+1/0) lies 5.05 eV above the valence-band top and 0.82 eV below the conduction-band bottom. (0/−1) lies 5.29 eV above the valence-band top and 0.58 eV below the conduction-band bottom.", "Counting from the valence-band top, the study from r²SCAN's energies, in the same gap, has (+1/0) at 4.33 eV. That study's energy at a charge of 0 isn't plain r²SCAN's, whose self-interaction tends to spread a carrier. The trapped electron's energy is taken from its orbital, as calculated in the same structure without that carrier.", "At a charge of +1, it has 6 O at 2.44 Å, where Sr had 6 O at 2.52 Å. At a charge of 0, with one unpaired electron and 94% of the atoms' spin on one Zr, it has 6 O at 2.42 to 2.45 Å, where Sr had 6 O at 2.52 Å. At a charge of −1, it has 6 O at 2.34 to 2.61 Å and 1 B at 2.80 Å, where Sr had 6 O at 2.52 Å, and lies 0.4 Å off the site.", "With self-interaction taken out, the study in r²SCAN traps an electron 1.53 eV from the conduction-band bottom, at a charge of 0. Methods can differ by half an eV or more on such a carrier, even on one structure.", "No starting structure put a second electron into the first one's distortion, so a state with two may lie lower than any here, which would deepen its level or add one.", "In the study in r²SCAN, the last electron at a charge of −1 is bound hardly more deeply, if at all, than one that traps itself in the perfect crystal, which gains 1.13 eV with its self-interaction avoided. So it may belong or pass to the host, and that charge may not be stable. HSE06 often makes so wide a gap too narrow, by a few tenths of an eV or, in the widest, by over 2 eV, so levels may lie further from one edge or both than is given, and one just inside the true gap may be missed."], "on_the_method": {"known_error": "Twenty donors' levels were 0.13 eV from measured ones on average, but the eight deeper than 0.1 eV were 0.3 off and the worst 1.2."}}, "run_times": {"this_property": ["Our DFT code, r²SCAN single point (32 atoms, 3×3×3 k-mesh): 14 s on 4 vCPUs (AMD EPYC).", "Our DFT code, HSE06 single point with band energies (32 atoms, 3×3×3 k-mesh, bands at 1 k-point): 97 s on 16 vCPUs (AMD EPYC).", "Our DFT code, r²SCAN single point with band energies (32 atoms, 54 k-points, bands at 4 k-points): 9 s on 16 vCPUs (AMD EPYC).", "Our DFT code, r²SCAN DFPT Γ-point phonons, permittivity and Born charges with their ground state (32 atoms, 3×3×3 k-mesh, further k-points of its own for the field's response): 60 s on 16 vCPUs (AMD EPYC).", "pydefect, finite-size charge corrections, 15 runs: 2 to 3 s each on 4 vCPUs, summing to 32 s.", "Its runs, timed or not, include those on the perfect crystal, and the semilocal search for the defect's structures."]}}